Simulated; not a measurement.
{"formula": "RbSn2Br5", "space_group": "I4/mcm", "property": "relaxed structure and ground state", "method": {"name": "rVV10", "program": "VASP 6.6.1", "in_general": "The crystal is relaxed with density functional theory in VASP, a plane-wave PAW code, using rVV10, a nonlocal van der Waals functional, with spin. DFT starts from a learned potential's guess (PET-MAD or PET-OMat) where that lies near the starting structure, and from the starting structure too where the guess goes far. A few collinear magnetic orders are tried wherever a moment survives, and the relaxation keeps the starting symmetry unless such an order lowers it. All this is at 0 K, for perfectly ordered crystals, without zero-point energy, spin–orbit coupling or a Hubbard U. VASP gives the energies, forces and stresses, and our own optimiser moves the atoms and the cell, with the stress corrected for the finite cutoff."}, "structure": {"cell": {"a": 8.451, "c": 14.481}, "sites": [["Rb", "4a", 0, 0, 0.25], ["Sn", "8h", 0.1725, 0.6725, 0], ["Br", "4c", 0, 0, 0], ["Br", "16l", 0.1566, 0.6566, 0.3619]], "relaxed_in": "rVV10", "starting_structure": "a calculated one from the Materials Project", "before_relaxation": {"space_group": "I4/mcm", "cell": {"a": 8.472, "c": 15.096}, "sites": [["Rb", "4a", 0, 0, 0.25], ["Sn", "8h", 0.1815, 0.6815, 0], ["Br", "4c", 0, 0, 0], ["Br", "16l", 0.1631, 0.6631, 0.3672]]}}, "values": {"volume_Å3_per_atom": 32.32, "density_g_per_cm3": 4.64, "formation_energy_eV_per_atom": -1.091, "band_gap_eV": 2.27, "least_direct_gap_eV": 2.4, "magnetic_order": "none"}, "notes_on_the_results": {"notes": ["Relaxed RbSn₂Br₅: space group I4/mcm, 16 atoms in the primitive cell, 32.32 Å³ per atom, 4.64 g/cm³", "Neighbours: Rb has 10 Br (8 at 3.58 and 2 at 3.62 Å). Sn has 8 Br (2 at 2.86, 2 at 3.13 and 4 at 3.43 Å). Br1 has 4 Sn at 3.13 Å and 2 Rb at 3.62 Å. Br2 has 3 Sn (1 at 2.86 and 2 at 3.43 Å) and 2 Rb at 3.58 Å.", "Formation energy: −1.091 eV per atom, from bcc Rb (space group Im-3m), grey Sn (space group Fd-3m) and solid Br₂ (space group Cmce).", "Magnetism: no moments survive from a start with parallel spins.", "Band gap (rVV10): 2.27 eV, indirect, from a point near k = (0.27, 0.25, 1) to the zone-boundary point k = (0, 0, 1). At their nearest, the two edges' k-points lie 0.27 Å⁻¹ apart. The least direct gap is 2.40 eV, at the zone-boundary point k = (0, 0, 1). Here k is in the reciprocal axes of the conventional cell."]}, "run_times": {"this_calculation": ["VASP, rVV10 single point, 2 runs (16 atoms): 79 s (36 k-points) and 2.5 min (16 k-points, spin-polarised, light settings) on 32 vCPUs (AMD EPYC).", "The learned potential PET-OMat, finite-difference Hessian to precondition DFT's relaxation (16 atoms): 10 s on 4 vCPUs (Intel Xeon).", "VASP, rVV10 relaxation (16 atoms, 16 k-points, 6 steps): 7.4 min on 32 vCPUs (AMD EPYC).", "VASP, rVV10 single point with band energies (16 atoms, 16 k-points, bands at 88 k-points): 7.7 min on 32 vCPUs (AMD EPYC).", "Together these used 10 vCPU-hours."]}}